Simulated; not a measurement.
{"material": "amorphous Ge₃₉Te₆₁", "nominal_atomic_percent": {"Ge": 39.0, "Te": 61.0}, "how_its_cells_were_made": "A learned potential (a NEP) cooled 6 melts of about 100 atoms (starting temperature 1200 K) at 0.7 to 2.1 K/ps, under 0.3 GPa, and another, PET-MAD, annealed them. VASP, in r²SCAN+rVV10 without spin, then relaxed each glass's atoms and volume at 0 K. The melts were cooled under a load, which was chosen to bring six trial glasses near their measured densities. So fast a quench leaves more disorder than a real glass has, and the composition may really crystallise or unmix.", "cell": "Number 1 of 6. One cell's values scatter about the glass's.", "atoms_in_the_cell": {"Ge": 39, "Te": 61}, "structure": {"method": "A learned potential's quench, last relaxed in r²SCAN+rVV10 by our DFT code.", "cubic_cell_side_angstrom": 14.78, "positions_angstrom": {"Ge": [[6.79, 0.02, 11.93], [10.56, 8.93, 13.69], [8.97, 0.92, 0.67], [1.17, 7.87, 12.49], [9.11, 8.08, 4.71], [3.92, 14.24, 1.59], [3.35, 2.96, 9.28], [1.18, 1.77, 14.47], [11.61, 13.63, 7.66], [2.71, 4.98, 5.59], [0.22, 5.73, 8.62], [4.46, 8.65, 14.15], [1.71, 4.25, 14.52], [1.15, 9.75, 8.05], [9.09, 4.73, 10.1], [5.69, 11.33, 11.17], [7.45, 6.54, 13.01], [14.07, 9.6, 0.85], [4.73, 11.27, 3.14], [9.53, 12.26, 10.5], [10.76, 10.94, 3.21], [0.61, 13.74, 5.79], [6.4, 14.37, 8.41], [1.69, 8.5, 5.98], [3.45, 0.48, 5.83], [2.14, 2.64, 3.11], [7.76, 9.6, 1.33], [11.36, 0.75, 4.52], [12.37, 13.1, 0.93], [11.84, 3.16, 2.11], [11.15, 7.67, 1.32], [2.0, 10.19, 11.6], [14.66, 11.5, 6.67], [8.64, 3.23, 3.59], [13.02, 11.69, 12.5], [12.55, 3.45, 11.75], [6.44, 5.08, 7.06], [3.72, 4.96, 13.05], [8.24, 9.22, 9.55]], "Te": [[8.58, 7.05, 1.93], [10.1, 6.09, 13.26], [8.15, 1.22, 10.08], [11.76, 0.55, 14.35], [0.5, 10.18, 4.43], [2.44, 12.51, 2.84], [6.5, 1.15, 14.26], [4.68, 13.86, 10.55], [13.36, 0.52, 6.61], [7.01, 6.26, 10.46], [2.31, 5.07, 2.14], [14.34, 8.17, 9.41], [12.49, 12.92, 3.58], [9.6, 14.48, 6.27], [6.55, 4.56, 4.39], [5.77, 13.61, 5.9], [5.01, 2.02, 7.49], [2.95, 14.72, 13.97], [5.78, 5.35, 14.69], [9.68, 7.95, 7.65], [9.26, 3.63, 1.03], [1.68, 8.39, 0.42], [5.25, 8.9, 2.1], [12.0, 2.35, 9.27], [3.44, 9.99, 9.34], [14.63, 12.19, 14.75], [4.58, 1.67, 2.86], [3.64, 7.08, 11.57], [7.17, 9.1, 13.33], [8.21, 0.66, 3.27], [8.83, 3.98, 7.63], [0.26, 11.97, 10.76], [1.07, 1.7, 9.38], [11.57, 13.96, 10.29], [2.16, 14.11, 8.0], [10.29, 11.5, 0.64], [11.84, 8.61, 3.78], [0.36, 4.27, 11.01], [3.0, 5.41, 8.29], [12.08, 11.14, 7.03], [8.13, 11.88, 8.38], [3.9, 11.22, 13.28], [4.63, 3.01, 11.55], [11.39, 5.99, 10.56], [7.95, 12.54, 12.62], [12.46, 4.77, 7.96], [6.17, 12.88, 1.6], [14.05, 5.2, 14.0], [10.63, 9.94, 10.89], [13.18, 9.02, 13.09], [14.12, 0.97, 12.74], [4.89, 10.8, 5.76], [0.16, 1.32, 2.06], [0.34, 6.31, 5.7], [4.1, 7.9, 5.32], [9.15, 3.01, 12.1], [1.31, 2.67, 5.57], [6.99, 7.79, 6.93], [13.01, 5.64, 1.84], [8.46, 10.74, 4.39], [10.97, 3.88, 4.62]]}}, "density": {"method": "The volume that VASP's r²SCAN+rVV10 gave after the learned potential's quench.", "known_error": "It was about 4% under the measured density in 32 chalcogenide glasses and films.", "g_per_cm3": 5.46}, "thermal_conductivity": {"method": "Calculated by the harmonic theory of Allen and Feldman, in r²SCAN+rVV10 without spin, by our plane-wave PAW DFT code. That relaxed the cell's atoms again at its volume, to 0.003 eV/Å, and found its force constants by perturbation theory, at 300 eV and Γ. They were interpolated to 4×4×4 wavevectors. The long-ranged forces of the Born charges are left out in this cell, where the filled and empty levels at that k-point, which may be a defect's, lie within 0.5 eV, and the levels there are smeared by 0.05 eV. A mode's diffusivity sums its couplings to the others by the heat flux, and we gave that sum's delta function a Gaussian's standard deviation of 0.3 meV, which is four spacings of the lower half of the modes. The modes have Bose–Einstein statistics, and the structure is frozen at every temperature. Anharmonicity, the long free paths of sound waves, any electrons' heat and a film's interfaces are left out.", "known_error": "It usually reads low, and it failed its check on changes. For about 35 chalcogenide glasses and films at room temperature, it gave a median of about 0.75 of the measured value, and 0.6 to 1.15 for eight in ten. Most bulk selenides read about 0.7, as did Ge₂Sb₂Te₅, the best-measured film, while one laboratory's films and two Te-rich glasses mostly read high. It followed the changes among bulk Ge–Ga–Se glasses, but among like tellurides it did worse than assuming none. Other temperatures are unchecked, and many such glasses soften or crystallise below 600 K.", "at_300_k_w_per_m_k": 0.153, "along_x_y_and_z_at_300_k_w_per_m_k": [0.154, 0.162, 0.143], "by_temperature_w_per_m_k": {"100 K": 0.144, "150 K": 0.149, "200 K": 0.151, "250 K": 0.152, "300 K": 0.153, "400 K": 0.153, "500 K": 0.153, "600 K": 0.154}}, "notes_on_the_results": {"remarks": ["4 of the 6 melts showed Bragg peaks at first, and ended amorphous only when cooled again, faster."]}, "run_times": ["r²SCAN+rVV10 relaxation, perturbation theory and Allen–Feldman sums in our DFT code (100 atoms): 2,617 s on 16 vCPUs (AMD EPYC)."]}